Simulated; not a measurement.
{"formula": "LaPd", "space_group": "Cmcm", "property": "phonon spectrum", "method": {"name": "harmonic phonons by finite displacements in r²SCAN", "program": "The DFT code for the forces and phonopy 4.13 for the interpolation, with our own scripts for the force constants and sums", "known_error": "In our tests on crystals that r²SCAN makes metals without moments, the entropy at 298 K was typically 2% from the measured one and at worst 13% too low (13 crystals), the highest optical frequency at Γ, without any longitudinal shift, typically 4% and at worst 14% (14), and the zone's boundary wasn't tested."}, "notes": ["The force constants are from frozen waves at 6 distinct wavevectors, on a superlattice that is at least 7 Å across.", "The electrons are smeared by 0.15 eV, which weakens any anomaly that comes from the Fermi surface.", "On a superlattice under 10 Å across the displacements may be off by 5% or more, since it has few of the long waves on which they rest.", "The sums over the modes are given whether or not the crystal survives to each temperature, and leave out anharmonicity, thermal expansion and the electrons' part.", "The k-points can move a metal's low modes far: in our tests a denser mesh raised one by half in one metal, and made a large imaginary one real in another.", "An instability that the Fermi surface causes between the calculated wavevectors could be missed, as could a weak one to a uniform strain.", "The Debye temperature is that of a Debye spectrum with the same mean frequency, and can lie far from the usual one, which rests on the sound waves.", "The dispersion's lines are in the reciprocal axes of the conventional cell, and run from Γ up to the wave that doubles the primitive cell. A point with * is interpolated, which is least sure for the lowest branches, and can make a real mode imaginary. On a superlattice under 10 Å across, a low mode with * can be off by half or more, as one was in our test of HfVGe.", "Wavevectors q are in the reciprocal axes of the conventional cell. After ≡ comes the shortest equivalent one."], "structure": {"cell": {"a": 3.97, "b": 11.091, "c": 4.653}, "sites": [["La", "4c", 0, 0.1345, 0.25], ["Pd", "4c", 0, 0.4121, 0.25]], "relaxed_in": "r²SCAN", "starting_structure": "a calculated one from the Materials Project"}, "values": {"has_imaginary_modes": false, "highest_frequency_cm-1": 133, "optical_frequencies_at_gamma_cm-1": [66, 83, 90, 92, 93, 97, 103, 113, 120], "frequencies_at_zone_boundary_cm-1": {"q = (1, 0, 0) ≡ (0, 1, 0)": [38, 40, 50, 54, 72, 91, 92, 100, 105, 105, 109, 111], "q = (1/2, 1/2, 1/2)": [40, 40, 68, 68, 85, 85, 88, 88, 110, 110, 119, 119], "q = (1, 0, 1/2) ≡ (0, 1, 1/2)": [48, 48, 67, 67, 71, 71, 81, 81, 107, 107, 133, 133], "q = (0, 0, 1/2)": [51, 51, 63, 63, 85, 85, 87, 87, 97, 97, 109, 109], "q = (1/2, 1/2, 0)": [55, 59, 64, 64, 77, 81, 86, 96, 98, 99, 125, 126]}, "dispersion_cm-1": {"(ζ, 0, 0)": {"ζ = 0": [0, 0, 0, 66, 83, 90, 92, 93, 97, 103, 113, 120], "ζ = 1/4*": [26, 27, 59, 77, 79, 81, 87, 89, 105, 107, 108, 125], "ζ = 1/2*": [59, 59, 62, 69, 72, 83, 85, 88, 99, 110, 117, 130], "ζ = 3/4*": [53, 54, 56, 63, 79, 88, 90, 92, 104, 107, 110, 116], "ζ = 1": [38, 40, 50, 54, 72, 91, 92, 100, 105, 105, 109, 111]}, "(0, ζ, 0)": {"ζ = 0": [0, 0, 0, 66, 83, 90, 92, 93, 97, 103, 113, 120], "ζ = 1/4*": [9, 13, 24, 64, 80, 91, 92, 95, 97, 103, 113, 119], "ζ = 1/2*": [18, 26, 46, 58, 74, 91, 93, 99, 99, 104, 112, 115], "ζ = 3/4*": [28, 39, 50, 63, 64, 91, 94, 99, 103, 105, 111, 111], "ζ = 1": [38, 40, 50, 54, 72, 91, 92, 100, 105, 105, 109, 111]}, "(0, 0, ζ)": {"ζ = 0": [0, 0, 0, 66, 83, 90, 92, 93, 97, 103, 113, 120], "ζ = 1/8*": [11, 16, 28, 68, 84, 88, 90, 94, 97, 101, 113, 118], "ζ = 1/4*": [23, 33, 54, 70, 82, 84, 86, 96, 97, 98, 112, 115], "ζ = 3/8*": [37, 49, 65, 72, 78, 80, 88, 91, 97, 99, 110, 111], "ζ = 1/2": [51, 51, 63, 63, 85, 85, 87, 87, 97, 97, 109, 109]}}, "density_of_states": {"bin_width_cm-1": 10, "percent_of_modes": [0, 1, 2, 3, 7, 6, 10, 13, 15, 13, 11, 13, 5, 0]}, "mean_frequency_cm-1": 83, "mean_frequency_by_element_cm-1": {"La": 86, "Pd": 81}, "debye_temperature_of_the_mean_frequency_K": 160, "widest_gap_cm-1": 0, "zero_point_energy_meV_per_atom": 15.5, "vibrational_free_energy_meV_per_atom": {"50 K": 14, "100 K": 5, "200 K": -29, "298 K": -74, "600 K": -259, "1000 K": -563}, "vibrational_entropy_J_per_K_mol_atoms": {"50 K": 10.1, "100 K": 23.5, "200 K": 39.6, "298 K": 49.3, "600 K": 66.6, "1000 K": 79.3}, "isochoric_heat_capacity_J_per_K_mol_atoms": {"50 K": 15.7, "100 K": 22.0, "200 K": 24.1, "298 K": 24.6, "600 K": 24.9, "1000 K": 24.9}, "isochoric_specific_heat_at_298_K_J_per_g_K": 0.2, "mean_on_site_force_constant_N_per_m": {"La": 67, "Pd": 44}, "rms_displacement_along_one_axis_at_298_K_Å": {"La": 0.12, "Pd": 0.132}, "rms_displacement_along_one_axis_at_0_K_Å": {"La": 0.041, "Pd": 0.047}, "rms_displacement_by_axis_at_298_K_Å": {"La": {"a": 0.112, "b": 0.12, "c": 0.129}, "Pd": {"a": 0.138, "b": 0.133, "c": 0.126}}}, "ground_state": {"method": "r²SCAN", "program": "dft", "energy_above_hull_meV_per_atom": 0, "magnetic_order": "none"}, "notes_on_the_results": {"notes": ["The zone's boundary is listed only where a wave doubles the cell. The softest mode there has 56% of its kinetic energy on Pd and 44% on La, and moves the atoms mostly along a. Pd moves furthest.", "The spectrum has no gap wider than 6 cm⁻¹."]}, "run_times": {"this_property": ["r²SCAN single point (4 atoms, 1,536 k-points): 19 s on 4 vCPUs (AMD EPYC).", "r²SCAN single point, 20 runs: from 29 s to 87 s (both of those: 8 atoms, 768 k-points) on 16 vCPUs, summing to 18 min.", "phonopy, phonon spectrum and thermal properties from given force constants (4 atoms): 1 s on 4 vCPUs (AMD EPYC).", "phonopy, phonon density of states from given force constants (4 atoms): 1 s on 4 vCPUs (AMD EPYC).", "phonopy, phonon dispersion from given force constants (4 atoms): 1 s on 4 vCPUs (AMD EPYC).", "Together these used 4.8 vCPU-hours."]}}